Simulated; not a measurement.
{"formula": "Nb14WGe", "space_group": "Cmmm", "property": "Bader charges", "method": {"name": "r²SCAN, with Bader's analysis of the density", "program": "our DFT code", "known_error": "In our tests on over 100 crystals, our DFT code's and VASP's mean charges of an element differed by 0.01 e in the median, and by about 0.3 e at most, in perchlorates, where our DFT code's match a calculation with all the electrons."}, "notes": ["Sites are numbered by element in the order of the structure's list, and are given only where an element's atoms differ by 0.05 e or more.", "A Bader charge is not an oxidation state: in a salt it's usually smaller, and in an alloy it also counts how the atoms share the space.", "Our own script averages the atoms' charges, and gives any maximum of the density on a bond between two like atoms of a non-metal or metalloid to those atoms.", "Electrons between the atoms, as in an electride, count as an atom's unless the density has a maximum there.", "The values leave out spin–orbit coupling."], "structure": {"cell": {"a": 6.621, "b": 9.143, "c": 9.329}, "sites": [["Nb", "2a", 0, 0, 0], ["Nb", "2b", 0.5, 0, 0], ["Nb", "4e", 0.25, 0.25, 0], ["Nb", "4f", 0.25, 0.25, 0.5], ["Nb", "8n", 0, 0.2464, 0.2549], ["Nb", "8o", 0.2579, 0, 0.2558], ["W", "2c", 0.5, 0, 0.5], ["Ge", "2d", 0, 0, 0.5]], "relaxed_in": "r²SCAN", "starting_structure": "a calculated one from the Alexandria database"}, "values": {"mean_charges_e": {"Nb": 0.14, "W": -0.89, "Ge": -1.1}, "charges_of_unlike_sites_e": {"Nb1": 0.02, "Nb2": -0.05, "Nb3": 0.02, "Nb4": 0.38, "Nb5": 0.1, "Nb6": 0.2}, "mean_basin_volumes_Å3": {"Nb": 17.3, "W": 20.6, "Ge": 19.5}}, "ground_state": {"method": "r²SCAN", "program": "our DFT code", "energy_above_hull_meV_per_atom": 40, "magnetic_order": "none"}, "run_times": {"this_property": ["Our DFT code, r²SCAN single point with Bader charges (16 atoms, 768 k-points): 60 s on 16 vCPUs (Intel Xeon)."]}}